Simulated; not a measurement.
{"formula": "WRu7", "space_group": "P-6m2", "property": "lattice thermal conductivity", "of": {"temperature_K": 600}, "method": {"name": "the phonons' Boltzmann equation with three-phonon, four-phonon and isotope scattering but none by electrons, and wave-like tunnelling between branches, on forces from r²SCAN", "program": "The DFT code, phono3py 4.13 and FourPhonon 1.3, with our own scripts for the force constants", "known_error": "In our test on six metals, against the lattice's part in published calculations that have the electrons' scattering, three came within 15% and three were about 2 to 4 times too high, and four carbides and nitrides that we checked for their high values were 4 to 9 times too high."}, "notes": ["The conductivity is the ordered model's. Scattering by disorder is left out, so the disordered alloy's may be several times lower, above all where it mixes unlike masses.", "The conductivity is a mean over directions, for the perfect lattice as it is at 0 K, whether or not that survives to this temperature.", "The force constants were fitted to the forces in 108 randomly displaced supercells, without the long-range forces of Born charges, which need a gap.", "In r²SCAN the crystal has no gap, or one of under 0.1 eV. Heat that electrons carry, which is most of a good metal's, is left out, and so is their scattering of phonons. In our test, InAs, InSb and black phosphorus, whose calculated gaps are under 0.1 eV, came within 13% of their measured conductivities. Cu, TiC and θ-TaN came within 15% of the lattice's part in published calculations that have that scattering, but W was 4 times as high. Al was about 2 to 3.5 times as high as published even without it. TiN, HfN, TaC and NbC, which were checked for their high values, were 4 to 9 times as high as published lattice parts.", "The strongest bonds set the cubic forces' share, which says little of a loosely held atom.", "The carriers' medians are weighted by the heat that each mode carries, and that of the free path needn't be the product of the other two. These medians follow whichever modes still carry the heat, so more scattering can raise them.", "Branches are counted from the lowest at each wavevector.", "The phonons' mesh has 1,573 wavevectors, and a listed mode's share of the heat is that of all its equivalent wavevectors together. The modes nearest Γ also stand for the longer waves that the mesh misses, so their shares, and those of the lowest frequencies, depend on the mesh. The four-phonon rates are sampled at random, so the lifetime and share of a mode that is scattered mostly that way can be far off.", "Tunnelling between branches is in the conductivity, and is left out of the shares of the heat and of the medians. Tunnelling isn't calculated again for any figure in grains, with one isotope or without four-phonon scattering.", "The grains' walls are taken to scatter every phonon.", "The heat capacity and the diffusivity too are the vibrations' alone.", "The supercells' electrons are smeared by 0.2 eV, which weakens any anomaly that comes from the Fermi surface.", "Wavevectors q are in the reciprocal axes of the conventional cell.", "The values leave out spin–orbit coupling."], "caution": "Some of these results are doubtful; see the notes after them.", "structure": {"cell": {"a": 5.44, "c": 4.299}, "sites": [["W", "1a", 0, 0, 0], ["Ru", "1d", "1/3", "2/3", 0.5], ["Ru", "3j", 0.4966, 0.5034, 0], ["Ru", "3k", 0.8309, 0.1691, 0.5]], "relaxed_in": "r²SCAN", "starting_structure": "an ordered model of a disordered alloy, made by putting other elements into a structure from the Materials Project or the Crystallography Open Database and relaxing it with the learned potential PET-OMat"}, "values": {"conductivity_W_per_m_K": 9.3, "conductivity_by_axis_W_per_m_K": {"a": 8.7, "b": 8.7, "c": 11}, "isotopically_pure_conductivity_W_per_m_K": 11, "conductivity_in_100_nm_grains_W_per_m_K": 7.6, "lattice_thermal_diffusivity_mm2_per_s": 3.2, "isochoric_heat_capacity_MJ_per_m3_K": 2.95, "heat_carriers": {"median_free_path_nm": 14, "median_speed_km_per_s": 2.3, "median_lifetime_ps": 7.1, "percent_of_heat_capacity_that_carries_half_the_heat": 5.5}, "frequency_below_which_heat_is_carried_cm-1": {"50%": 138, "90%": 206}, "percent_of_heat_by_frequency_cm-1": {"0 to 50": 11, "50 to 75": 8, "75 to 100": 11, "100 to 125": 14, "125 to 150": 11, "150 to 175": 17, "175 to 200": 14, "200 to 225": 10, "over 225": 3}, "percent_of_heat_by_branch": {"1": 13, "2": 16, "3": 18, "4": 2, "5": 4, "6": 4, "7 to 24": 43}, "modes_that_carry_the_most_heat": [{"branch": 3, "at": "q = (1/11, 0, 0)", "equivalent_wavevectors": 6, "frequency_cm-1": 42, "speed_km_per_s": 6.4, "lifetime_ps": 24, "percent_of_heat": 2.9}, {"branch": 3, "at": "q = (1/11, 0, 1/13)", "equivalent_wavevectors": 12, "frequency_cm-1": 57, "speed_km_per_s": 6.4, "lifetime_ps": 13, "percent_of_heat": 2.5}, {"branch": 3, "at": "q = (2/11, 1/11, 1/13)", "equivalent_wavevectors": 24, "frequency_cm-1": 111, "speed_km_per_s": 5.1, "lifetime_ps": 7.6, "percent_of_heat": 1.5}, {"branch": 2, "at": "q = (1/11, 0, 1/13)", "equivalent_wavevectors": 12, "frequency_cm-1": 34, "speed_km_per_s": 3.8, "lifetime_ps": 18, "percent_of_heat": 1.2}, {"branch": 3, "at": "q = (1/11, 1/11, 1/13)", "equivalent_wavevectors": 12, "frequency_cm-1": 81, "speed_km_per_s": 6.0, "lifetime_ps": 7.5, "percent_of_heat": 1.1}, {"branch": 3, "at": "q = (0, 0, 1/13)", "equivalent_wavevectors": 2, "frequency_cm-1": 41, "speed_km_per_s": 6.8, "lifetime_ps": 24, "percent_of_heat": 1.1}, {"branch": 3, "at": "q = (1/11, 0, 2/13)", "equivalent_wavevectors": 12, "frequency_cm-1": 88, "speed_km_per_s": 5.9, "lifetime_ps": 7.9, "percent_of_heat": 1.1}, {"branch": 1, "at": "q = (1/11, 0, 1/13)", "equivalent_wavevectors": 12, "frequency_cm-1": 32, "speed_km_per_s": 3.6, "lifetime_ps": 15, "percent_of_heat": 1.0}], "heat_capacity_weighted_anharmonic_linewidth_percent_of_frequency": 0.56, "cubic_forces_at_classical_thermal_displacements_percent_of_harmonic": 17, "four_phonon_percent_of_heat_carrying_phonons_scattering": 22, "tunnelling_percent_of_conductivity": 2}, "ground_state": {"method": "r²SCAN", "program": "dft", "energy_above_hull_meV_per_atom": 0, "magnetic_order": "none"}, "notes_on_the_results": {"notes": ["Its phonons live so long that scattering by electrons, which is left out, may well dominate. So the conductivity may be several times too high, and fall too fast with temperature.", "The conductivity would be 39% higher without four-phonon scattering, and 3% lower in the relaxation-time approximation.", "Our own correction for the longest sound waves, which phono3py's mesh samples poorly, gives 5% of the conductivity.", "A separate calculation of its harmonic spectrum, by frozen waves, found no imaginary mode at its own wavevectors."]}, "run_times": {"this_property": ["Drawing of randomly displaced supercells: 1 s on 4 vCPUs (AMD EPYC).", "r²SCAN single point, 112 runs: from 14 s (24 atoms, 60 k-points) to 79 s (40 atoms, 80 k-points) on 16 vCPUs, summing to 56 min.", "phono3py and FourPhonon, phonon Boltzmann transport with three-phonon scattering and randomly sampled four-phonon processes, after a fit of force constants to given forces (8 atoms, 1,573 three-phonon q-points): 4.0 min on 16 vCPUs (AMD EPYC).", "Together these used 16 vCPU-hours."]}}